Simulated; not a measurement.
{"formula": "C8H12O2", "space_group": "P2_1", "property": "effective masses", "method": {"name": "r²SCAN+rVV10 without spin–orbit coupling or phonons, as the bare bands' conductivity masses, averaged over each edge's carriers at 300 K", "program": "The DFT code and BoltzTraP2 26.3.1"}, "notes": ["A carrier's mass is the harmonic mean over directions.", "The distance to the next band is the least at one k-point, among the states within 0.1 eV of the edge.", "A density-of-states mass gives the effective density of states at 300 K, and can lie under the conductivity mass where a band isn't parabolic.", "Values are capped at 50 mₑ. A heavier mass is only rough, and the interpolation's noise can make it far too light.", "Coordinates of k are in the reciprocal axes of the conventional cell.", "The remaining notes are on the crystal's structure and ground state.", "In a crystal of molecules, the gap in r²SCAN+rVV10 was typically 35 to 45% narrower than by G₀W₀ in our tests."], "values": {"electron_mass_mₑ": 22, "electron_masses_by_direction_mₑ": {"along b": 20, "at 9° from [101]": 22, "at 10° from [10−1]": 23}, "electron_density_of_states_mass_mₑ": 12, "effective_density_of_conduction_states_at_300_K_per_cm3": 9.9e+20, "conduction_bottom_at": "zone-boundary point k = (0.5, 0, 0)", "distance_to_the_next_conduction_band_eV": 0.0, "hole_mass_mₑ": 5.2, "hole_masses_by_direction_mₑ": {"along b": 1.8, "at 4° from a": "over 50", "at 4° from the normal to the ab plane": "over 50"}, "hole_density_of_states_mass_mₑ": 16, "effective_density_of_valence_states_at_300_K_per_cm3": 1.7e+21, "valence_top_at": "near k = (0.5, 0.46, −0.04)", "distance_to_the_next_valence_band_eV": 0.0}, "structure": {"cell": {"a": 7.528, "b": 6.239, "c": 7.671, "beta": 102.39}, "sites": [["C", "2a", 0.0179, 0, 0.2173], ["C", "2a", 0.0919, 0.0714, 0.7524], ["C", "2a", 0.0941, 0.6368, 0.355], ["C", "2a", 0.1407, 0.8627, 0.311], ["C", "2a", 0.1772, 0.4483, 0.8481], ["C", "2a", 0.2366, 0.2448, 0.7644], ["C", "2a", 0.321, 0.9472, 0.3834], ["C", "2a", 0.4181, 0.1646, 0.8715], ["H", "2a", 0.0646, 0.1604, 0.1936], ["H", "2a", 0.0766, 0.0304, 0.8875], ["H", "2a", 0.0945, 0.6287, 0.4984], ["H", "2a", 0.1359, 0.9255, 0.6947], ["H", "2a", 0.2036, 0.4329, 0.9947], ["H", "2a", 0.2509, 0.2838, 0.6285], ["H", "2a", 0.2603, 0.586, 0.8259], ["H", "2a", 0.3377, 0.4969, 0.3981], ["H", "2a", 0.349, 0.1082, 0.336], ["H", "2a", 0.4065, 0.1285, 1.0083], ["H", "2a", 0.4617, 0.0195, 0.8131], ["H", "2a", 0.5255, 0.284, 0.8791], ["O", "2a", 0.221, 0.4858, 0.3138], ["O", "2a", 0.4368, 0.8539, 0.4946]], "relaxed_in": "r²SCAN+rVV10", "starting_structure": "a measured one from the Crystallography Open Database"}, "ground_state": {"method": "r²SCAN+rVV10", "program": "dft", "energy_above_hull_meV_per_atom": 155, "magnetic_order": "none"}, "notes_on_the_results": {"notes": ["Holes, whose edge lies at a point near k = (0.5, 0.46, −0.04): 1.78 mₑ along b, 86 at 4° from a and 310 at 4° from the normal to the ab plane, with a harmonic mean of 5.21. Their density-of-states mass, with all bands and valleys, is 16.4 mₑ. At the edge's own wavevector, the next band lies 0.02 eV lower. Among the states within 0.1 eV of the edge, that vertical distance falls to zero.", "The remaining notes are on the crystal's structure and ground state.", "Its volume ends 10% smaller than in the measured structure from which it began. The calculation leaves out thermal and zero-point expansion."], "on_the_method": {"known_error": "We have no test on crystals of molecules or on bands as narrow as its electrons' and holes', whose masses depend strongly on the functional, and whose real carriers often hop as small polarons."}}, "run_times": {"this_property": ["r²SCAN+rVV10 single point with band energies, 6 runs (44 atoms, 24 k-points): from 8 s (bands at 1 k-point) to 61 s (bands at 320 k-points) on 16 vCPUs (Intel Xeon), summing to 3.2 min.", "BoltzTraP2, band interpolation and Boltzmann transport (44 atoms, 5 bands, 417 irreducible k-points): 5 s on 4 vCPUs (AMD EPYC).", "Together these used 52 vCPU-minutes."]}}